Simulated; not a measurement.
{"material": "amorphous Hf₀.₉Y₀.₁O₁.₆₇N₀.₁₉ on 4H-SiC", "family": "amorphous insulators on GaN and silicon carbide", "design": {"channel": "4H-SiC", "host": "Hf", "guest": "Y", "share": 0.1, "nitrogen": 0.1}, "what": "one cell of amorphous Hf₀.₉Y₀.₁O₁.₆₇N₀.₁₉", "formula": "Hf32Y3N7O58", "method": "Quenched from the melt with the learned potential PET-MAD, which also gave the vibrations, and relaxed with its cell in r²SCAN (our DFT code). The gap with vibrations is from one snapshot, so its difference from the gap at rest is noisy. A gap is at Γ. It passes over one filled level for every 20 anions, and up to as many empty ones that are spread over fewer than ten atoms. The optical permittivity is from r²SCAN in VASP.", "check_against_measurements": {"summary": "Barriers for holes were compared with 18 photoemission values from three groups, mostly of simple oxides on GaN. A change of insulator within one group's values was 0.63 eV off, against 1.03 eV for predicting no change, but among the metal oxides alone it was hardly better than predicting no change. Barriers for electrons failed the same check (1.6 eV off, no better than no change), and oxynitrides, the interface's own dipole and the other properties are unchecked.", "properties": {"barrier for holes": {"bar": "missed, with an error in a change of 0.63 eV, where 0.5 was allowed and predicting no change gives 1.03", "least_change_taken_as_resolved": "0.65 eV"}}, "failed": {"barrier for electrons": "an error in a change of 1.63 eV, against a bar of 0.50 and 1.60 for predicting no change"}}, "known_limit": "Against 12 measured cases on GaN and SiC, ten of this method's conduction edges were within about 0.8 eV, as often high as low. MgO's was about 3 eV too low, and that of an oxide of Al and Ti 1.5 eV too high. So a change in the barrier for electrons between insulators was no better than predicting none.", "caveats": ["By our own rule, a cell is partly crystallised if its cations' strongest Bragg peak is over half a perfect crystal's. Glassy ones have 0.15 to 0.4 of it, and some lie between.", "The hybrid's gaps of these glasses can miss those of real films by about 2 eV either way. Silica's is 9.9 eV against a measured 8.9 (Afanas'ev and Stesmans, 2000), and MgO's barriers on GaN are 2.3 eV for holes and 0.1 for electrons, against a measured 1.2 and 2.8 (Supardan and colleagues, 2019)."], "quench_ps": 13.8, "partly_crystallised": false, "density_g_cm3": 8.669, "optical_permittivity_zz": 4.304, "gap_ev": {"r2scan": 4.226, "hse06": 5.183, "dielectric_dependent_pbe0": 5.778, "dielectric_dependent_pbe0_with_vibrations": 5.409}, "cations": {"Hf": {"anions_around": 6.094, "median_bond_angstrom": 2.106}, "Y": {"anions_around": 7.0, "median_bond_angstrom": 2.369}}, "largest_force_left_ev_angstrom": 0.036, "structure_from_learned_potential": {"lattice_angstrom": [[11.03, 0.0, 0.0], [0.0, 11.03, 0.0], [0.0, 0.0, 11.03]], "sites_fractional": [["O", 0.1535, 0.4172, 0.4361], ["Hf", 0.9082, 0.2427, 0.1583], ["Hf", 0.2858, 0.8172, 0.1121], ["O", 0.3637, 0.5415, 0.3767], ["Hf", 0.155, 0.3197, 0.2369], ["N", 0.8602, 0.5971, 0.5802], ["O", 0.8318, 0.132, 0.0467], ["Hf", 0.4042, 0.3502, 0.3949], ["O", 0.7471, 0.8517, 0.5175], ["Y", 0.8373, 0.1886, 0.6975], ["Hf", 0.7358, 0.9809, 0.3837], ["O", 0.4489, 0.2404, 0.723], ["O", 0.777, 0.5538, 0.8652], ["O", 0.7954, 0.6964, 0.3194], ["O", 0.256, 0.7021, 0.4863], ["Hf", 0.1696, 0.3329, 0.933], ["O", 0.6972, 0.0282, 0.7288], ["O", 0.4831, 0.105, 0.184], ["Hf", 0.6103, 0.6473, 0.8606], ["O", 0.933, 0.0425, 0.8042], ["O", 0.0389, 0.451, 0.6357], ["Hf", 0.2075, 0.8524, 0.5836], ["O", 0.4398, 0.7927, 0.6228], ["O", 0.4831, 0.4377, 0.5375], ["O", 0.6564, 0.7946, 0.753], ["N", 0.2152, 0.9759, 0.7374], ["O", 0.052, 0.3221, 0.0712], ["O", 0.2829, 0.283, 0.0962], ["O", 0.8205, 0.4006, 0.0997], ["Hf", 0.7615, 0.7762, 0.147], ["Hf", 0.9384, 0.5392, 0.7716], ["Hf", 0.5151, 0.5926, 0.2587], ["O", 0.6727, 0.2596, 0.8011], ["O", 0.2978, 0.22, 0.3164], ["O", 0.0493, 0.1521, 0.2357], ["O", 0.1775, 0.1411, 0.9563], ["Hf", 0.0267, 0.735, 0.9993], ["O", 0.5773, 0.5803, 0.6787], ["Hf", 0.3239, 0.0945, 0.0709], ["O", 0.4183, 0.7153, 0.1821], ["O", 0.1927, 0.4909, 0.2036], ["O", 0.2337, 0.7428, 0.7389], ["O", 0.951, 0.7268, 0.8396], ["Hf", 0.5597, 0.1152, 0.8283], ["Hf", 0.1825, 0.6108, 0.3317], ["O", 0.5668, 0.645, 0.4322], ["O", 0.9638, 0.3823, 0.2881], ["Hf", 0.5466, 0.3889, 0.7163], ["Hf", 0.7413, 0.3826, 0.9331], ["O", 0.916, 0.6448, 0.1137], ["Hf", 0.2065, 0.3885, 0.6268], ["Hf", 0.5931, 0.9063, 0.6195], ["O", 0.6829, 0.933, 0.2101], ["Hf", 0.9627, 0.4433, 0.4729], ["O", 0.5461, 0.9701, 0.433], ["N", 0.4584, 0.0039, 0.7215], ["Hf", 0.3676, 0.8607, 0.8053], ["Y", 0.7859, 0.9027, 0.8694], ["O", 0.9018, 0.9116, 0.341], ["N", 0.1009, 0.5012, 0.8601], ["O", 0.8857, 0.3568, 0.8142], ["O", 0.0416, 0.8361, 0.5376], ["Hf", 0.7198, 0.2649, 0.4346], ["Hf", 0.4621, 0.3536, 0.0347], ["O", 0.3067, 0.2646, 0.539], ["O", 0.6913, 0.3706, 0.6001], ["Hf", 0.3163, 0.1193, 0.6601], ["O", 0.8901, 0.8674, 0.059], ["Hf", 0.3956, 0.0562, 0.3459], ["Hf", 0.8989, 0.7522, 0.4635], ["O", 0.3244, 0.4336, 0.93], ["Hf", 0.0949, 0.0091, 0.8727], ["Hf", 0.4151, 0.621, 0.5486], ["Hf", 0.8452, 0.5292, 0.2295], ["O", 0.6795, 0.7591, 0.9884], ["N", 0.2817, 0.9773, 0.2197], ["O", 0.1919, 0.2565, 0.7504], ["O", 0.4374, 0.1837, 0.9544], ["Hf", 0.6915, 0.5464, 0.5333], ["O", 0.7626, 0.166, 0.2788], ["N", 0.5628, 0.4552, 0.9004], ["Hf", 0.6587, 0.1007, 0.115], ["O", 0.15, 0.7617, 0.2341], ["N", 0.1165, 0.9011, 0.0195], ["O", 0.4741, 0.4179, 0.2129], ["O", 0.0011, 0.6066, 0.3736], ["Hf", 0.2622, 0.5926, 0.8536], ["O", 0.365, 0.9323, 0.9779], ["O", 0.7439, 0.1072, 0.5162], ["O", 0.5392, 0.2337, 0.4034], ["O", 0.8945, 0.2822, 0.5176], ["O", 0.629, 0.2734, 0.052], ["O", 0.6334, 0.0121, 0.9613], ["O", 0.4313, 0.6982, 0.8751], ["Y", 0.0536, 0.9539, 0.2149], ["O", 0.2938, 0.0086, 0.5044], ["O", 0.2093, 0.6846, 0.0018], ["O", 0.6718, 0.5924, 0.1686], ["O", 0.7575, 0.4489, 0.3846], ["O", 0.3222, 0.5166, 0.6815]]}, "structure_after_r2scan": {"lattice_angstrom": [[11.103, 0.066, 0.025], [0.066, 10.89, 0.208], [0.025, 0.208, 11.1]], "sites_fractional": [["O", 0.1324, 0.4946, 0.5051], ["Hf", 0.9034, 0.2442, 0.169], ["Hf", 0.2841, 0.8058, 0.1022], ["O", 0.3676, 0.5577, 0.3834], ["Hf", 0.1599, 0.2912, 0.2278], ["N", 0.8644, 0.5788, 0.5793], ["O", 0.8296, 0.1451, 0.0493], ["Hf", 0.3872, 0.3586, 0.3965], ["O", 0.7514, 0.844, 0.5135], ["Y", 0.8478, 0.2149, 0.7066], ["Hf", 0.7343, 0.9718, 0.3712], ["O", 0.4491, 0.2493, 0.7142], ["O", 0.775, 0.5564, 0.8587], ["O", 0.7903, 0.6996, 0.3176], ["O", 0.2668, 0.7216, 0.4816], ["Hf", 0.1738, 0.326, 0.935], ["O", 0.7049, 0.0472, 0.729], ["O", 0.4847, 0.1043, 0.181], ["Hf", 0.612, 0.6548, 0.8546], ["O", 0.9409, 0.0504, 0.8057], ["O", 0.0022, 0.3724, 0.6499], ["Hf", 0.2056, 0.8614, 0.5786], ["O", 0.4491, 0.8034, 0.6203], ["O", 0.4971, 0.4438, 0.526], ["O", 0.6587, 0.8095, 0.7489], ["N", 0.2227, 0.9806, 0.7322], ["O", 0.0559, 0.327, 0.072], ["O", 0.2884, 0.2761, 0.0969], ["O", 0.8241, 0.4047, 0.109], ["Hf", 0.7608, 0.7722, 0.1377], ["Hf", 0.934, 0.5267, 0.7655], ["Hf", 0.5176, 0.5948, 0.2598], ["O", 0.6711, 0.2749, 0.8116], ["O", 0.2953, 0.2104, 0.325], ["O", 0.0442, 0.141, 0.2356], ["O", 0.1794, 0.1352, 0.9712], ["Hf", 0.0232, 0.7314, 0.9938], ["O", 0.584, 0.5876, 0.6742], ["Hf", 0.3382, 0.0849, 0.0629], ["O", 0.4256, 0.7121, 0.1653], ["O", 0.2138, 0.4488, 0.2816], ["O", 0.2401, 0.7458, 0.7301], ["O", 0.9636, 0.705, 0.8333], ["Hf", 0.5625, 0.1248, 0.8213], ["Hf", 0.1815, 0.6102, 0.3582], ["O", 0.5702, 0.6533, 0.429], ["O", 0.9714, 0.3738, 0.2981], ["Hf", 0.5407, 0.4002, 0.7187], ["Hf", 0.736, 0.3892, 0.9458], ["O", 0.9142, 0.6446, 0.1127], ["Hf", 0.1873, 0.402, 0.6565], ["Hf", 0.6038, 0.9271, 0.6109], ["O", 0.6856, 0.9312, 0.2002], ["Hf", 0.9553, 0.4309, 0.4818], ["O", 0.5439, 0.9549, 0.417], ["N", 0.4641, 0.0162, 0.7123], ["Hf", 0.3754, 0.8669, 0.7908], ["Y", 0.7848, 0.9146, 0.8657], ["O", 0.9042, 0.9078, 0.3326], ["N", 0.1197, 0.4866, 0.818], ["O", 0.8879, 0.3564, 0.845], ["O", 0.0441, 0.8299, 0.5262], ["Hf", 0.6994, 0.2549, 0.4406], ["Hf", 0.461, 0.3598, 0.041], ["O", 0.2844, 0.2919, 0.5416], ["O", 0.6901, 0.3643, 0.6046], ["Hf", 0.3169, 0.1313, 0.6516], ["O", 0.8877, 0.8667, 0.0444], ["Hf", 0.3982, 0.0495, 0.3409], ["Hf", 0.9004, 0.7484, 0.4562], ["O", 0.3199, 0.4362, 0.9378], ["Hf", 0.1038, 0.0153, 0.8688], ["Hf", 0.4223, 0.6316, 0.5486], ["Hf", 0.85, 0.5292, 0.239], ["O", 0.6783, 0.7624, 0.9813], ["N", 0.284, 0.9695, 0.2093], ["O", 0.2001, 0.2431, 0.7629], ["O", 0.4473, 0.1926, 0.9519], ["Hf", 0.6887, 0.5429, 0.5265], ["O", 0.7558, 0.1628, 0.2819], ["N", 0.558, 0.4654, 0.9052], ["Hf", 0.6591, 0.1041, 0.1115], ["O", 0.1552, 0.7491, 0.2309], ["N", 0.1164, 0.8934, 0.0094], ["O", 0.4685, 0.4242, 0.2162], ["O", 0.9886, 0.6002, 0.3625], ["Hf", 0.271, 0.5962, 0.8472], ["O", 0.3659, 0.9283, 0.9684], ["O", 0.7043, 0.0854, 0.51], ["O", 0.5177, 0.2279, 0.4062], ["O", 0.874, 0.26, 0.5052], ["O", 0.6275, 0.2849, 0.0671], ["O", 0.6356, 0.0205, 0.9586], ["O", 0.4314, 0.7006, 0.8713], ["Y", 0.0584, 0.945, 0.2058], ["O", 0.2927, 0.0173, 0.5009], ["O", 0.201, 0.6676, 0.9994], ["O", 0.6743, 0.5939, 0.1703], ["O", 0.7515, 0.4423, 0.3836], ["O", 0.3434, 0.5127, 0.6864]]}, "run_times": ["r²SCAN and HSE06 on the channel's crystal in our DFT code (8 atoms): 8 s on 16 vCPUs (Intel Xeon).", "melt, quench and vibrations of the glass with PET-MAD, 6 runs (100 atoms): 1,628 to 2,664 s each on 4 vCPUs (AMD EPYC).", "r²SCAN relaxation of the glass in our DFT code, 6 runs (100 atoms): 300 to 1,150 s each on 16 vCPUs (Intel Xeon).", "levels of the glass in our DFT code, once with HSE06 and twice with dielectric-dependent PBE0, 6 runs (100 atoms): 595 to 1,118 s each on 16 vCPUs (Intel Xeon).", "melt and quench of the insulator on the channel with PET-MAD, 10 runs (271 atoms): 1,139 to 1,731 s each on 16 vCPUs (AMD EPYC).", "r²SCAN relaxation of the stack in our DFT code, 10 runs (367 atoms): 329 to 711 s each on 16 vCPUs (Intel Xeon)."]}